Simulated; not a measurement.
{"formula": "CdGa4P4S", "space_group": "R3m", "property": "surface energy and band edges", "of": {"face": "(1 0 -1 1)", "terminations": ["half a plane of Ga, with S at 0.53 Å beneath it as cut", "half a plane of Ga, with P at 0.16 Å and Cd at 0.68 Å beneath it as cut"]}, "method": {"name": "r²SCAN on a slab", "program": "dft"}, "notes": ["The cut leaves half of one plane on each side, and a face that ends in a whole plane can have very different values.", "The cut breaks 7.9 Ga–P (2.36 to 2.37 Å) and 3.2 Cd–S (2.54 Å) bonds per nm², for the two new faces together.", "The slab's two sides differ, so its energy and stress are their means, and any pair of numbers is in the order of the terminations.", "The slab is bare and stoichiometric. A learned potential (PET-OMat) chose its cut.", "The remaining notes are on the crystal's structure and ground state.", "The gap in r²SCAN is typically 20 to 30% too narrow, by our tests."], "caution": "Some of these results are doubtful; see the notes after them.", "structure": {"cell": {"a": 3.885, "c": 48.454}, "sites": [["Cd", "3a", 0, 0, 0], ["Ga", "3a", 0, 0, 0.1969], ["Ga", "3a", 0, 0, 0.4007], ["Ga", "3a", 0, 0, 0.5947], ["Ga", "3a", 0, 0, 0.7988], ["P", "3a", 0, 0, 0.0516], ["P", "3a", 0, 0, 0.2459], ["P", "3a", 0, 0, 0.4497], ["P", "3a", 0, 0, 0.8478], ["S", "3a", 0, 0, 0.6421]], "relaxed_in": "r²SCAN", "starting_structure": "a calculated one, made by putting other elements into a structure from the Materials Project or the Crystallography Open Database and relaxing it with the learned potential PET-OMat", "slab": {"atoms": 120, "thickness_A": 20.1, "surface_cell": {"a": 7.77, "b": 16.31, "gamma": 96.8}}}, "values": {"mean_surface_energy_J_per_m2": null, "ionisation_energy_eV": null, "electron_affinity_eV": null}, "ground_state": {"method": "r²SCAN", "program": "dft", "energy_above_hull_meV_per_atom": 21, "magnetic_order": "none"}, "notes_on_the_results": {"notes": ["As cut, the slab has an electric field inside, from a polar cut or from charge that passes between its sides, and it wasn't relaxed. Another termination of this face needn't have one. Such a field tilts a slab's levels, and makes its energy depend on its thickness. So its figures are unreliable, and none is given as a value."], "on_the_method": {"known_error": "None applies, since it gives no value."}}, "run_times": {"this_property": ["The learned potential PET-OMat, first guess at the structure, which DFT may not use (10 atoms): 8 s on 4 vCPUs (AMD EPYC).", "The learned potential PET-OMat, screening and relaxations of candidate slabs, 5 runs (at most 128 atoms): from 33 s (1 face) to 3.9 min (14 faces) on 16 vCPUs, summing to 8.2 min.", "r²SCAN relaxation in a fixed cell (60 atoms, 3 k-points, cell with vacuum, 4 steps): 63 s on 4 vCPUs (AMD EPYC 9R45).", "r²SCAN relaxation in a fixed cell, 5 runs (cell with vacuum): from 52 s (60 atoms, 5 k-points, 4 steps) to 2.3 min (120 atoms, 3 k-points, 7 steps) on 16 vCPUs (AMD EPYC), summing to 7.2 min.", "r²SCAN single point, 7 runs: from 10 s (10 atoms, 78 k-points) to 1.8 min (60 atoms, 6 k-points, cell with vacuum) on 4 vCPUs, summing to 4.7 min.", "r²SCAN single point, 25 runs: from 23 s (60 atoms, 4 k-points, cell with vacuum) to 11 min (120 atoms, 28 k-points, cell with vacuum) on 16 vCPUs (AMD EPYC), summing to 80 min.", "r²SCAN single point with band energies, 3 runs (6 k-points, cell with vacuum): from 2.9 min (90 atoms, bands at 15 k-points) to 7.2 min (120 atoms, bands at 17 k-points) on 16 vCPUs (AMD EPYC), summing to 13 min.", "r²SCAN single point with band energies (10 atoms, 49 k-points, bands at 1 k-point): 7 s on 4 vCPUs (AMD EPYC).", "HSE06 single point with band energies (10 atoms, 49 k-points, bands at 1 k-point): 28 s on 16 vCPUs (AMD EPYC).", "HSE06 single point, 3 runs (cell with vacuum): from 14 min (60 atoms, 2 k-points) to 44 min (80 atoms, 2 k-points) on 16 vCPUs (AMD EPYC), summing to 1.7 h.", "Together these used 56 vCPU-hours.", "These runs were for 9 cuts of its faces together."]}}